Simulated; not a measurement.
{"formula": "Mg3NpZr2N6", "space_group": "C2/m", "property": "effective masses", "method": {"name": "r²SCAN without spin–orbit coupling or phonons, as the bare bands' conductivity masses, averaged over each edge's carriers at 300 K", "program": "The DFT code and BoltzTraP2 26.3.1"}, "notes": ["A carrier's mass is the harmonic mean over directions.", "The distance to the next band is the least at one k-point, among the states within 0.1 eV of the edge.", "The moments are held in their order, which a real crystal may have lost at 300 K. Another order, even of nearly the same energy, can halve or double a heavy mass.", "Values are capped at 50 mₑ. A heavier mass is only rough, and the interpolation's noise can make it far too light.", "In reality an actinide's 5f bands are much changed by spin–orbit coupling and by correlation, which are left out, so the figures for any edge that is made of them are only a rough guide.", "The remaining notes are on the crystal's structure and ground state.", "A partly filled 5f shell has several states in r²SCAN, and a calculation can end in one that is up to 0.1 eV per atom above the lowest, with another gap and another ranking of the magnetic orders.", "The ground state's moments on neptunium are the spins alone, without the orbital moments that spin–orbit coupling brings. The real moments on neptunium, and their order, may be quite different, or they may vanish.", "r²SCAN puts the filled 5f levels of neptunium too high and the empty ones too low, so the real gap may be much wider than r²SCAN's.", "The ground state's two gaps alone don't show whether spin–orbit coupling has inverted the bands.", "With spin–orbit coupling a gap in r²SCAN is usually too narrow, unless the bands are inverted, so it needn't be nearer the real one than the gap without.", "r²SCAN can choose the wrong magnetic order, or give one to a crystal that really has none."], "caution": "Some of these results are doubtful; see the notes after them.", "values": {"electron_mass_mₑ": 0.46, "electron_masses_by_direction_mₑ": {"along c": 0.31, "along b": 0.31, "normal to the bc plane": 4.8}, "electron_density_of_states_mass_mₑ": 0.67, "effective_density_of_conduction_states_at_300_K_per_cm3": 1.4e+19, "distance_to_the_next_conduction_band_of_its_spin_eV": 0.15, "hole_mass_mₑ": 6.2, "hole_masses_by_direction_mₑ": {"along b": 2.4, "along c": 14, "normal to the bc plane": "over 50"}, "hole_density_of_states_mass_mₑ": 9.0, "effective_density_of_valence_states_at_300_K_per_cm3": 6.7e+20, "distance_to_the_next_valence_band_of_its_spin_eV": 0.08}, "structure": {"cell": {"a": 14.108, "b": 3.264, "c": 6.403, "beta": 101.03}, "sites": [["Mg", "2a", 0, 0, 0], ["Mg", "4i", 0.3284, 0, 0.6653], ["Np", "2c", 0, 0, 0.5], ["Zr", "4i", 0.3313, 0, 0.1596], ["N", "4i", 0.1673, 0, 0.5965], ["N", "4i", 0.1712, 0, 0.08], ["N", "4i", 0.4934, 0, 0.2429]], "relaxed_in": "r²SCAN", "starting_structure": "a calculated one from the Alexandria database"}, "ground_state": {"method": "r²SCAN", "program": "dft", "energy_above_hull_meV_per_atom": 48, "magnetic_order": "antiferromagnetic"}, "notes_on_the_results": {"notes": ["Spin–orbit coupling, which is left out, takes much of r²SCAN's gap, so the real masses may be far from these, and even several times lighter.", "Holes: 2.44 mₑ along b, 14.2 along c and 270 normal to the bc plane, with a harmonic mean of 6.19. Their density-of-states mass, with all bands and valleys, is 8.96 mₑ. At the edge's own wavevector, the next band of its spin lies 0.26 eV lower. Among the states within 0.1 eV of the edge, that vertical distance falls to about 0.08 eV.", "The gap of these bands, 0.36 eV, is well under HSE06's, 1.15, so their edges may be other states than the real ones, or have other shapes.", "The magnetic cell is twice as large as the crystal's primitive cell. That folds the bands, so the next band can be the same one, brought from another wavevector."], "on_the_method": {"known_error": "We have no test on magnets or on bands as narrow as its holes', whose masses depend strongly on the functional, and whose real carriers often hop as small polarons."}}, "run_times": {"this_property": ["r²SCAN single point with band energies, 7 runs (24 atoms, 144 k-points, spin-polarised): from 21 s (bands at 1 k-point) to 2.8 min (bands at 320 k-points) on 16 vCPUs, summing to 12 min.", "BoltzTraP2, band interpolation and Boltzmann transport (24 atoms, 12 bands, 631 irreducible k-points): 32 s on 4 vCPUs (Intel Xeon).", "Together these used 3.2 vCPU-hours."]}}